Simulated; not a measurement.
{"formula": "TiPO4", "space_group": "Pnma", "property": "refractive index and optical absorption", "method": {"name": "r²SCAN+U by independent particles, moved to HSE06's gap, without excitons, local fields, phonons or spin–orbit coupling", "program": "dft", "known_error": "We have no test on magnets, and in our tests on 54 other crystals with direct gaps over 1.2 eV, it missed the refractive index measured below the gap by 3% on average."}, "notes": ["In a magnet one shift for all transitions is crude, and those within an ion's own shell, which colour many such crystals, are missing.", "The onsets share the error of HSE06's gap. In our tests on seven magnetic oxides of Ti or V, HSE06's gap was 0.9 to 2.2 eV wider than the measured one.", "Coordinates of k are in the reciprocal axes of the conventional cell.", "The remaining notes are on the crystal's structure and ground state.", "r²SCAN+U can choose the wrong magnetic order, or give one to a crystal that really has none.", "A U can give moments to a compound with one d electron that really has none, as it does the metal SrVO₃, and VO₂, whose ions really pair."], "caution": "The crystal's structure or ground state is in some doubt; see the notes after the results.", "structure": {"cell": {"a": 9.823, "b": 5.907, "c": 4.958}, "sites": [["Ti", "4c", 0.2334, 0.25, 0.0473], ["P", "4c", 0.4085, 0.25, 0.6159], ["O", "4c", 0.0618, 0.25, 0.8454], ["O", "4c", 0.3754, 0.25, 0.3161], ["O", "8d", 0.1604, 0.5463, 0.2626]], "relaxed_in": "r²SCAN+U (U = 1.4 eV on Ti)", "starting_structure": "a calculated one from the Materials Project"}, "values": {"refractive_index_at_long_wavelengths": 1.78, "electronic_permittivity": 3.18, "refractive_index_at_589_nm": 1.82, "refractive_index_at_589_nm_by_polarisation": {"along a": 1.84, "along b": 1.77, "along c": 1.86}, "birefringence_at_long_wavelengths": 0.088, "birefringence_at_589_nm": 0.095, "abbe_number": 22, "onset_of_direct_absorption_at_1_per_μm_eV": 3.17, "onset_above_band_gap_eV": 0.11, "onset_of_direct_absorption_at_10_per_μm_eV": 3.38, "direct_absorption_at_589_nm_per_μm": 0, "efficiency_of_an_ideal_solar_cell_0.5_μm_thick_by_direct_absorption_percent": 2.6}, "ground_state": {"method": "r²SCAN+U", "program": "dft", "energy_above_hull_meV_per_atom": 35, "magnetic_order": "ferromagnetic", "kind_of_order_is_decided_in_this_method": false}, "notes_on_the_results": {"notes": ["Every transition is moved up by 1.13 eV, which makes the least direct gap 3.15 eV, as in HSE06. The band gap in HSE06 is 3.05 eV, and without phonons nothing is absorbed between the two.", "The transition across r²SCAN+U's least direct gap, at a point near k = (0, 0.4, 0), is weak: its Kane energy 2|p|²/m is 0.02 eV, as a mean over polarisations (0.05 along a, 0.00 along b and 0.00 along c). That is summed over the 2 transitions within about 0.03 eV of the lowest. No transition at that point up to 3.0 eV higher has a mean Kane energy of 1 eV.", "The polarisations' onsets lie close together: their spread, from where one reaches 1 per μm to where all do, is 0.01 eV.", "Up to 10 eV, the mean ε₂, smoothed by 0.1 eV, has peaks of 1.3 at 3.5 eV, 2.5 at 6.6 eV and 3.1 at 9.0 eV.", "Sunlight (AM1.5G) offers 1.6 mA/cm² above the band gap of 3.05 eV, of which a film 500 nm thick on a mirror, with no reflection at its front, absorbs 1.0 by direct transitions. With only the radiative loss of a perfect absorber with that gap, a film's efficiency would be 2.6%.", "The remaining notes are on the crystal's structure and ground state.", "The crystal lies 35 meV per atom above another structure of this formula, a measured one (COD 8103856) in space group Cmcm.", "The magnetic order is undecided, since the lowest states are too close to rank with confidence.", "The gap depends on the order: in r²SCAN+U and on the same k-points, another state, with opposed spins and no net moment, has a gap that is 0.17 eV wider."]}, "run_times": {"this_property": ["HSE06 single point with band energies (24 atoms, 32 k-points, bands at 1 k-point, spin-polarised): 86 s on 16 vCPUs (Intel Xeon).", "r²SCAN+U single point with independent-particle optics (24 atoms, 192 k-points, 170 bands, k·p interpolation between the k-points, spin-polarised): 1.9 min on 16 vCPUs (Intel Xeon).", "r²SCAN+U single point with independent-particle optics (24 atoms, 192 k-points, 1 k-point for the optics, 53 empty bands, spin-polarised): 52 s on 16 vCPUs (Intel Xeon).", "Together these used 67 vCPU-minutes."]}}